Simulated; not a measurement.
{"formula": "LaIn3S6", "space_group": "P2_1/m", "property": "relaxed structure and formation energy", "method": {"name": "r²SCAN", "program": "dft", "known_error": "On compounds other than oxides and halides in our tests, it missed measured formation enthalpies by 0.06 eV per atom and volumes by 1.6% on average. Its competing phases and elements may have used any of our builds. Put on one zero, their energies agreed within 0.13 meV per atom in nine of ten, but about one magnetic run in fifty ended in another state."}, "notes": ["A learned potential took the relaxation's first steps, and DFT finished it. No distortion of lower symmetry was looked for, except any that an order of spins or orbitals brings, so the crystal may be unstable against one.", "The hull is built from a list of measured and predicted phases of these elements, in the same method. Most of those were relaxed by a learned potential and then loosely by DFT, which in a few left the potential's cell as it was.", "A label such as In1 counts that element's sites, in the structure's order.", "Our list of phases has no other structure of this formula, so none was compared.", "The gap in r²SCAN is typically 20 to 30% too narrow, by our tests."], "values": {"formation_energy_eV_per_atom": -1.181, "energy_above_hull_meV_per_atom": 31, "cohesive_energy_eV_per_atom": 4.07, "band_gap_eV": 1.5, "gap_is_direct": false, "least_direct_gap_eV": 1.54, "density_g_per_cm3": 4.96, "volume_Å3_per_atom": 22.63, "magnetic_order": "none", "dimensions_of_bonding": 3, "is_polar": false, "nearest_neighbours_Å": {"In–S": 2.55, "La–S": 2.87}, "neighbours": {"La": "8 S at 2.87 to 3.17 Å", "In1, In2 and In3": "6 S at 2.55 to 2.80 Å [InS₆ octahedron, angles 80 to 108°]", "S1": "3 In at 2.55 Å", "S2": "3 In (2 at 2.56 and 1 at 2.62 Å) and 1 La at 3.17 Å", "S3": "4 In (2 at 2.61, 1 at 2.75 and 1 at 2.80 Å)", "S4 and S5": "3 In at 2.63 to 2.72 Å and 2 La at 2.99 Å", "S6": "2 In at 2.80 Å and 3 La (2 at 2.87 and 1 at 2.98 Å)"}, "shortest_distances_of_other_pairs_Å": {"In–In": 3.77, "La–In": 3.84, "La–La": 3.92}, "lowest_mixture_of_other_formulas": [{"formula": "La3In5S12", "space_group": "Ia-3d", "share_of_atoms": 0.667, "formation_energy_eV_per_atom": -1.434, "structure_is_from": "Alexandria"}, {"formula": "In2S3", "space_group": "I4_1/amd", "share_of_atoms": 0.333, "formation_energy_eV_per_atom": -0.767, "structure_is_from": "the Materials Project"}], "energy_above_that_mixture_meV_per_atom": 31}, "measured": ["Measured on LaIn3S6 (orthorhombic, Pbam): density 4.1 g/cm³ (directly measured density)."], "structure": {"cell": {"a": 11.044, "b": 3.921, "c": 11.359, "beta": 113.07}, "sites": [["La", "2e", 0.2094, 0.25, 0.0591], ["In", "2e", 0.3331, 0.25, 0.4487], ["In", "2e", 0.6015, 0.25, 0.1705], ["In", "2e", 0.9814, 0.25, 0.7028], ["S", "2e", 0.1028, 0.25, 0.4513], ["S", "2e", 0.2389, 0.25, 0.7923], ["S", "2e", 0.5585, 0.25, 0.3928], ["S", "2e", 0.5801, 0.25, 0.9246], ["S", "2e", 0.7555, 0.25, 0.7307], ["S", "2e", 0.9634, 0.25, 0.1074]], "relaxed_in": "r²SCAN", "before_relaxation": {"source": "a calculated one from the Alexandria database", "space_group": "P2_1/m", "cell": {"a": 11.066, "b": 3.954, "c": 11.419, "beta": 112.76}, "sites": [["La", "2e", 0.2077, 0.25, 0.0578], ["In", "2e", 0.3333, 0.25, 0.447], ["In", "2e", 0.6005, 0.25, 0.1696], ["In", "2e", 0.9809, 0.25, 0.7029], ["S", "2e", 0.1023, 0.25, 0.4511], ["S", "2e", 0.239, 0.25, 0.7946], ["S", "2e", 0.5589, 0.25, 0.3942], ["S", "2e", 0.5819, 0.25, 0.9252], ["S", "2e", 0.7569, 0.25, 0.7339], ["S", "2e", 0.9624, 0.25, 0.1056]]}}, "notes_on_the_results": {"notes": ["Through its 8 S, La shares faces with 2 La and 1 In, edges with 2 La and 6 In, and corners with 6 In. Through its 6 S, In1 shares edges with 1 La and 6 In, and corners with 2 La and 3 In (In–S–In 116 to 134°). Through its 6 S, In2 shares edges with 3 La and 4 In, and corners with 2 La and 5 In (In–S–In 116 to 134°). Through its 6 S, In3 shares a face with 1 La, edges with 2 La and 4 In, and corners with 2 La and 2 In (In–S–In 130°).", "The formation energy is relative to double hcp La, tetragonal In and orthorhombic S₈.", "The relaxed crystal is itself among the listed phases, one from Alexandria.", "No moments survive from a start with parallel spins.", "The band gap is indirect, from a point near k = (0.5, 0.15, 0) to Γ. The least direct gap lies at Γ. Here k is in the reciprocal axes of the conventional cell."]}, "run_times": {"relaxation_and_ground_state": ["The learned potential PET-MAD, first guess at the structure, which DFT may not use (20 atoms): 15 s on 4 vCPUs (Intel Xeon).", "r²SCAN single point, 2 runs (20 atoms): 22 s (24 k-points, spin-polarised) and 52 s (90 k-points) on 4 vCPUs (Intel Xeon).", "r²SCAN relaxation (20 atoms, 24 k-points, 7 steps): 19 s on 4 vCPUs (Intel Xeon 6975P-C).", "r²SCAN single point with band energies, 2 runs (20 atoms, 24 k-points): 10 s (bands at 22 k-points) and 13 s (bands at 58 k-points) on 16 vCPUs (AMD EPYC).", "Together these used 13 vCPU-minutes."]}}